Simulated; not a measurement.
{"formula": "MgFe4P12O36", "space_group": "P1", "property": "relaxed structure and formation energy", "method": {"name": "r²SCAN+U (U = 2.5 eV on Fe)", "program": "dft", "known_error": "On oxides and halides with a U in our tests, it missed measured formation enthalpies by 0.03 eV per atom and volumes by 1% on average. Its competing phases and elements may have used any of our builds. Put on one zero, their energies agreed within 0.13 meV per atom in nine of ten, but about one magnetic run in fifty ended in another state."}, "notes": ["A learned potential took the relaxation's first steps, and DFT finished it. No distortion of lower symmetry was looked for, except any that an order of spins or orbitals brings, so the crystal may be unstable against one.", "The hull is built from a list of measured and predicted phases of these elements, in the same method. Most of those were relaxed by a learned potential and then loosely by DFT, which in a few left the potential's cell as it was.", "The energies of the metals with a U, and of O₂, F₂ and Cl₂, each have a shift that is fitted to measured formation enthalpies.", "The states at the Fermi level are averaged over about 0.1 eV.", "A label such as Fe1 counts that element's sites, in the structure's order.", "The formation energy is relative to hcp Mg, Fe's fitted energy, black P (measured enthalpies usually start from red P or else from white P, which lies higher) and O₂'s fitted energy.", "r²SCAN+U can choose the wrong magnetic order, or give one to a crystal that really has none."], "caution": "Some of these results are doubtful; see the notes after them.", "values": {"formation_energy_eV_per_atom": -2.342, "energy_above_hull_meV_per_atom": 24, "band_gap_eV": 0.0, "states_at_fermi_level_per_eV_per_atom": 0.27, "unenhanced_sommerfeld_coefficient_mJ_per_K2_per_mol_of_atoms": 0.64, "density_g_per_cm3": 3.18, "volume_Å3_per_atom": 11.76, "magnetic_order": "ferrimagnetic", "kind_of_order_is_decided_in_this_method": false, "net_moment_μB_per_formula_unit": 8.0, "dimensions_of_bonding": 3, "is_polar": true, "nearest_neighbours_Å": {"P–O": 1.47, "Fe–O": 1.98, "Mg–O": 2.06}, "neighbours": {"Mg": "6 O at 2.06 to 2.14 Å [MgO₆ octahedron, angles 84 to 101°]", "Fe1, Fe3 and Fe4": "6 O at 1.98 to 2.29 Å [FeO₆ octahedron, uneven bonds, angles 79 to 106°]", "Fe2": "6 O at 1.99 to 2.07 Å [FeO₆ octahedron, angles 86 to 97°]", "P1, P2, P3, P4, P5, P6, P7, P8, P9, P10, P11 and P12": "4 O at 1.47 to 1.62 Å", "O1, O2, O9, O28, O34 and O35": "1 P at 1.50 to 1.51 Å, 1 Mg at 2.06 to 2.14 Å and 1 Fe at 2.16 to 2.29 Å", "O3, O4, O7, O12, O13, O18, O21, O22, O26, O30, O31 and O36": "2 P at 1.59 to 1.62 Å (128 to 142° apart)", "O5, O6, O8, O10, O11, O14, O15, O16, O17, O19, O20, O23, O24, O25, O27, O29, O32 and O33": "1 P at 1.47 to 1.50 Å and 1 Fe at 1.98 to 2.09 Å (P–O–Fe 124 to 169°)"}, "shortest_distances_of_other_pairs_Å": {"Mg–Fe": 3.09}, "lowest_mixture_of_other_formulas": [{"formula": "FeP3O9", "space_group": "Cc", "share_of_atoms": 0.491, "formation_energy_eV_per_atom": -2.302, "structure_is_from": "the Materials Project"}, {"formula": "MgFeP4O12", "space_group": "C2/c", "share_of_atoms": 0.34, "formation_energy_eV_per_atom": -2.495, "structure_is_from": "the Materials Project"}, {"formula": "FeP2O6", "space_group": "C2/c", "share_of_atoms": 0.17, "formation_energy_eV_per_atom": -2.291, "structure_is_from": "the Materials Project"}], "energy_above_that_mixture_meV_per_atom": 24}, "structure": {"cell": {"a": 8.446, "b": 8.535, "c": 8.649, "alpha": 91.36, "beta": 90.59, "gamma": 90.59}, "sites": [["Mg", "1a", -0.0034, 0.0041, 0.0037], ["Fe", "1a", 0.2284, 0.021, 0.7304], ["Fe", "1a", 0.4774, 0.5108, 0.5371], ["Fe", "1a", 0.7063, 0.244, 0.0459], ["Fe", "1a", 0.9734, 0.7207, 0.2418], ["P", "1a", 0.0352, 0.3476, 0.193], ["P", "1a", 0.0529, 0.69, 0.8256], ["P", "1a", 0.1445, 0.0698, 0.338], ["P", "1a", 0.1662, 0.3896, 0.7099], ["P", "1a", 0.3137, 0.5485, 0.1956], ["P", "1a", 0.3769, 0.0565, 0.0848], ["P", "1a", 0.5341, 0.8838, 0.5816], ["P", "1a", 0.5489, 0.5671, 0.9372], ["P", "1a", 0.6474, 0.1734, 0.4441], ["P", "1a", 0.661, 0.8584, 0.077], ["P", "1a", 0.8134, 0.6909, 0.5746], ["P", "1a", 0.8772, 0.1975, 0.7093], ["O", "1a", 0.004, 0.7539, 0.982], ["O", "1a", 0.0383, 0.9663, 0.2372], ["O", "1a", 0.0736, 0.2427, 0.3386], ["O", "1a", 0.1247, 0.5188, 0.8426], ["O", "1a", 0.161, 0.7908, 0.7369], ["O", "1a", 0.1784, 0.0301, 0.499], ["O", "1a", 0.2068, 0.3995, 0.1395], ["O", "1a", 0.2083, 0.6799, 0.241], ["O", "1a", 0.2405, 0.0041, 0.9826], ["O", "1a", 0.2467, 0.256, 0.7826], ["O", "1a", 0.2448, 0.4674, 0.5773], ["O", "1a", 0.309, 0.0948, 0.2519], ["O", "1a", 0.3916, 0.5917, 0.0358], ["O", "1a", 0.4353, 0.4947, 0.3078], ["O", "1a", 0.4488, 0.7435, 0.5148], ["O", "1a", 0.4627, 0.971, 0.714], ["O", "1a", 0.4742, 0.1895, 0.0327], ["O", "1a", 0.4881, 0.9124, 0.1251], ["O", "1a", 0.5009, 0.5295, 0.7749], ["O", "1a", 0.5386, 0.2846, 0.5246], ["O", "1a", 0.5694, 0.0014, 0.4445], ["O", "1a", 0.6204, 0.742, 0.9362], ["O", "1a", 0.6614, 0.4694, 0.0246], ["O", "1a", 0.6982, 0.2016, 0.2833], ["O", "1a", 0.7089, 0.5567, 0.5241], ["O", "1a", 0.7087, 0.8354, 0.6324], ["O", "1a", 0.7373, 0.7754, 0.2065], ["O", "1a", 0.7533, 0.9947, 0.0145], ["O", "1a", 0.752, 0.2569, 0.8129], ["O", "1a", 0.8051, 0.1456, 0.5458], ["O", "1a", 0.8928, 0.6469, 0.7348], ["O", "1a", 0.9376, 0.7455, 0.4683], ["O", "1a", 0.9392, 0.4833, 0.2411], ["O", "1a", 0.9663, 0.2403, 0.0674], ["O", "1a", 0.9767, 0.0665, 0.7722], ["O", "1a", 0.9925, 0.3353, 0.6541]], "relaxed_in": "r²SCAN+U (U = 2.5 eV on Fe)", "before_relaxation": {"source": "a calculated one from the Materials Project", "space_group": "P1", "cell": {"a": 8.565, "b": 8.644, "c": 8.759, "alpha": 91.14, "beta": 90.61, "gamma": 91.39}, "sites": [["Mg", "1a", 0, 0, 0], ["Fe", "1a", 0.2304, 0.0234, 0.7264], ["Fe", "1a", 0.4768, 0.512, 0.537], ["Fe", "1a", 0.7092, 0.2384, 0.0464], ["Fe", "1a", 0.9759, 0.7209, 0.2416], ["P", "1a", 0.0339, 0.346, 0.1956], ["P", "1a", 0.0507, 0.6924, 0.8217], ["P", "1a", 0.1507, 0.0678, 0.3329], ["P", "1a", 0.1659, 0.3925, 0.7149], ["P", "1a", 0.3123, 0.5449, 0.1944], ["P", "1a", 0.3806, 0.053, 0.0819], ["P", "1a", 0.5366, 0.8835, 0.5829], ["P", "1a", 0.5529, 0.5601, 0.9401], ["P", "1a", 0.6463, 0.1749, 0.4442], ["P", "1a", 0.6606, 0.8554, 0.0801], ["P", "1a", 0.8124, 0.6921, 0.5738], ["P", "1a", 0.8779, 0.198, 0.7108], ["O", "1a", 0.003, 0.7565, 0.9769], ["O", "1a", 0.0451, 0.9671, 0.2303], ["O", "1a", 0.0798, 0.2392, 0.3361], ["O", "1a", 0.1213, 0.5222, 0.8432], ["O", "1a", 0.1587, 0.7914, 0.7318], ["O", "1a", 0.1852, 0.0266, 0.4917], ["O", "1a", 0.2029, 0.3972, 0.1347], ["O", "1a", 0.2122, 0.6782, 0.2335], ["O", "1a", 0.2442, 0.0075, 0.9795], ["O", "1a", 0.2436, 0.2608, 0.7896], ["O", "1a", 0.2473, 0.4691, 0.5833], ["O", "1a", 0.3161, 0.0968, 0.2466], ["O", "1a", 0.3966, 0.5817, 0.0359], ["O", "1a", 0.429, 0.4902, 0.3094], ["O", "1a", 0.4508, 0.7432, 0.5158], ["O", "1a", 0.4674, 0.9702, 0.7138], ["O", "1a", 0.4862, 0.1825, 0.0287], ["O", "1a", 0.4861, 0.907, 0.1195], ["O", "1a", 0.5099, 0.5234, 0.7779], ["O", "1a", 0.5377, 0.285, 0.5211], ["O", "1a", 0.5724, 0.0017, 0.4445], ["O", "1a", 0.6269, 0.7343, 0.9418], ["O", "1a", 0.6618, 0.4586, 0.0287], ["O", "1a", 0.6974, 0.2034, 0.2827], ["O", "1a", 0.7054, 0.5588, 0.524], ["O", "1a", 0.71, 0.8359, 0.6328], ["O", "1a", 0.7339, 0.7778, 0.2117], ["O", "1a", 0.7515, 0.9946, 0.0166], ["O", "1a", 0.7547, 0.2528, 0.8193], ["O", "1a", 0.8026, 0.153, 0.548], ["O", "1a", 0.8902, 0.6455, 0.7333], ["O", "1a", 0.936, 0.7473, 0.4692], ["O", "1a", 0.94, 0.4778, 0.2479], ["O", "1a", 0.9562, 0.2399, 0.0715], ["O", "1a", 0.9744, 0.0668, 0.7712], ["O", "1a", 0.9921, 0.3369, 0.6569]]}}, "notes_on_the_results": {"notes": ["Through its 6 O, Mg shares edges with 3 Fe, and corners with 6 P. Through their 6 O, Fe1, Fe3 and Fe4 each share an edge with 1 Mg, and corners with 6 P. Through its 6 O, Fe2 shares corners with 6 P. Through its 4 O, each P shares corners with 0 to 1 Mg, 2 Fe and 2 P (P–O–P 128 to 142°).", "No other structure of this formula was found to lie lower.", "The magnetic order is undecided, since the lowest states are too close to rank with confidence.", "Occupations of the d shells' natural orbitals, out of 1 for each spin, with U = 2.5 eV on Fe: Fe1, majority 1.00 × 3, 0.99 × 2 and minority 0.75, 0.12, 0.09, 0.04 × 2; Fe2, majority 0.99 × 5 and minority 0.21, 0.19, 0.09 × 2, 0.08; Fe3, majority 1.00 × 3, 0.99 × 2 and minority 0.64, 0.12, 0.11, 0.04 × 2; Fe4, majority 1.00 × 3, 0.99 × 2 and minority 0.68, 0.13, 0.10, 0.05, 0.04.", "The electrons with a U may settle in several states, and this is the lowest that a search found in this cell.", "Any gap is under 0.05 eV. Its Fermi level lies less than 0.1 eV above a gap of about 2.0 eV, with 2 electrons between them for every 53 atoms, and less than 0.1 eV below a gap of about 0.7 eV, with 1 hole between them for every 53 atoms. A functional without exact exchange, or a high symmetry, can spread out a carrier that the real crystal traps.", "The crystal comes out as a metal with its U, which suits insulators: a U favours moments, and an order of charges or orbitals that would open a gap can be missed."]}, "run_times": {"relaxation_and_ground_state": ["The learned potential PET-OMat, first guess at the structure, which DFT may not use (53 atoms): 31 s on 4 vCPUs (AMD EPYC).", "r²SCAN+U single point, 47 runs: from 25 s (53 atoms, 12 k-points, spin-polarised, light settings) to 15 min (106 atoms, 72 k-points, spin-polarised) on 16 vCPUs, summing to 2.2 h.", "r²SCAN+U search for the lowest filling of the orbitals, 2 runs (53 atoms, 4 k-points, spin-polarised, light settings): 69 s to 15 min each on 16 vCPUs (AMD EPYC).", "r²SCAN+U relaxation (53 atoms, 72 k-points, spin-polarised, 8 steps): 7.2 min on 16 vCPUs (AMD EPYC).", "r²SCAN+U single point with band energies, 2 runs (53 atoms, 144 k-points, spin-polarised): 5.0 min (bands at 48 k-points) and 9.2 min (bands at 214 k-points) on 16 vCPUs (AMD EPYC).", "Together these used 45 vCPU-hours."]}}